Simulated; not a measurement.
{"step": "CH3CH2OH* → CH3CHOH* + H*", "covered_by": "Cl*, 6 in the cell, or 6.0 a nm²", "face": "Rh(111)", "about": "Part of a network of reactions for the thermal atomic layer deposition of Rh on itself. The slab was cut from the crystal at rev-vdW-DF2's lattice (a = 3.811 Å), and is 6.6 Å thick, with its lowest 50% of atoms held. In rev-vdW-DF2's tests of this slab with Cl, CO and an adatom, a finer k-mesh than the energies' moved an energy of adsorption by up to 0.01 eV (0.6%), a wider cell (where the site was the same) by 0.04 eV (2.1%), and more held layers by 0.06 eV (3.0%), where the percentages are of those energies' mean size. The clean slab has no moment in rev-vdW-DF2, but r²SCAN+rVV10 has a magnetic state that is 3 meV an atom lower, which isn't used.", "method": "Plane-wave PAW DFT in our DFT code. rev-vdW-DF2 made the structures and vibrations, from starts that learned potentials proposed, and r²SCAN+rVV10, optB88-vdW and RPBE are single points on those structures. optB88-vdW is close kin to rev-vdW-DF2, so their agreement shows little. RPBE has no dispersion, so it binds large fragments too weakly, to the slab and to each other. A star marks what is adsorbed. Energies are electronic, with no zero-point energy unless they say so. PET-MAD ran with D3 dispersion. The slab is Rh64, with its lowest 32 atoms held, in a cell of 1.01 nm² by 25 Å, with a dipole correction. Its k-mesh is 2×2 shifted for structures and 3×3 shifted for energies, which are extrapolated from a Gaussian smearing of 0.2 eV. Each energy had a search for lower electronic states. rev-vdW-DF2's also tested for a magnet, and the other methods have spin only where it found one. In a bond or a structure the slab's atoms are marked (s) and the layer's (l), and z is from the slab's highest atom under the layer alone. Atoms count as bonded within 1.22 times the sum of their covalent radii plus 0.1 Å, and hollows of different stacking aren't told apart. Wavenumbers are with the slab held still, so by the reduced mass the stretch of a bond to one of its atoms is too low, by up to about half where that atom is much the lighter. The layer is held still too, so the stretch of a heavy atom's bond to one of its light atoms can be several times too low. The layer's copies are spectators, and whatever the equation names is added to them. Every structure has that same count, which stay whole on the slab but are arranged anew, and its energy is taken against the layer alone, as its own search arranged it, which needn't be the lowest way. What is added can squeeze the spectators into the rest of a small cell, which can cost more than on a wide face at this coverage. Only a metal atom that is added, bare or in a complex, may bond to spectators, and not if one of its ligands is their like. Any other bond to one counts as another species, and so as another step. Whether such a layer would form, or last at a process's temperature, isn't tested here. Each reactant and product is at its lowest found, in a cell of its own with the whole layer.", "the_layer_alone_in_rev-vdW-DF2": {"copies_by_their_bonds": {"Cl to 3 Rh": 4, "Cl to 2 Rh": 2}}, "search": "The learned potential PET-MAD began 18 scans and 40 guesses with the bonds half made, tried tops in 112 further arrangements of the spectators, and refined the lowest. DFT tried 3 of its lowest paths, and a lower one may exist. Moves between sites, of the spectators too, are taken to be faster than the step.", "known_errors": ["Against 15 barriers of small molecules on Ru, Rh, Ir and NiAl, derived from measurements (three are those of functionals that match molecular beams, one of them RPBE), the mean absolute error was 0.41 eV (46% of the mean size) in rev-vdW-DF2, 0.50 (55%) in r²SCAN+rVV10, 0.35 (39%) in optB88-vdW and 0.16 (18%) in RPBE. On average rev-vdW-DF2 put the 7 from the gas 0.56 eV (77%) too low, the 5 splittings on the surface 0.29 eV (31%) too low and the 3 recombinations 0.28 eV (22%) too high. In rev-vdW-DF2, 29 differences between them of over 0.2 eV (0.87 on average) were 58% off, and 86% had the right sign. So rev-vdW-DF2 missed our pass mark (0.2 eV and 25%, with differences under 50% off and 85% right in sign). RPBE met it. Trends between faces are barely tested. No measured case had a halogen, a precursor or a large ligand, or was on Mo or a silicide.", "That check is of clean faces. Among spectators only two values were checked, water's binding among O on Ru and CO's barrier to burning among O on Rh (with 0.44 of a layer, against the measured 0.5), and the mean absolute error was 0.18 eV (20% of the mean size) in rev-vdW-DF2, 0.33 (37%) in r²SCAN+rVV10, 0.18 (21%) in optB88-vdW and 0.27 (30%) in RPBE. These are too few for a pass.", "A lower arrangement may exist. A fragment that is no step's reactant has seldom had such a start.", "Of 161 random states and tops on covered faces, a search twice as long from another seed found one lower by over 0.1 eV for 29 (18%), by 1.12 eV at most, and only a higher one for 25. It found one for 1 of the 2 that had none.", "In 14 random cases with no spin in the narrower cells, VASP's r²SCAN+rVV10 gave the saddles' heights over their two ends within 0.008 eV of this program's on average (1.0% of their mean size), and 0.04 eV at worst."], "outcome": "The top is a saddle that was converged on DFT's forces, with a negative curvature along its mode. DFT relaxations from its two sides gave the structures before and after it. Those could stop at 0.05 eV/Å, so either may be a shelf and no true minimum.", "top_above_the_reactants_eV": {"covered": {"rev-vdW-DF2": 0.8, "r²SCAN+rVV10": 0.82, "optB88-vdW": 0.89, "RPBE": 1.14, "range": "0.34 eV, 37% of their mean size (0.09 eV without RPBE)"}, "clean": {"rev-vdW-DF2": 0.68, "r²SCAN+rVV10": 0.71, "optB88-vdW": 0.77, "RPBE": 0.73}}, "top_above_the_free_molecule_eV": {"covered": {"rev-vdW-DF2": -0.04, "r²SCAN+rVV10": -0.23, "optB88-vdW": -0.07, "RPBE": 1.13, "range": "1.36 eV, 370% of their mean size (0.19 eV without RPBE)", "signs": "differ, but only by RPBE's"}, "clean": {"rev-vdW-DF2": -0.08, "r²SCAN+rVV10": -0.24, "optB88-vdW": -0.04, "RPBE": 0.78}}, "top_above_the_products_eV": {"covered": {"rev-vdW-DF2": 0.54, "r²SCAN+rVV10": 0.59, "optB88-vdW": 0.55, "RPBE": 0.44, "range": "0.15 eV, 28% of their mean size (0.05 eV without RPBE)"}, "clean": {"rev-vdW-DF2": 0.81, "r²SCAN+rVV10": 0.94, "optB88-vdW": 0.81, "RPBE": 0.61}}, "reaction_energy_eV": {"covered": {"rev-vdW-DF2": 0.26, "r²SCAN+rVV10": 0.23, "optB88-vdW": 0.35, "RPBE": 0.7, "range": "0.47 eV, 122% of their mean size (0.12 eV without RPBE)", "signs": "agree"}, "clean": {"rev-vdW-DF2": -0.14, "r²SCAN+rVV10": -0.23, "optB88-vdW": -0.05, "RPBE": 0.11}}, "rise_of_the_top_from_the_clean_face_eV": {"rev-vdW-DF2": 0.04, "r²SCAN+rVV10": 0.0, "optB88-vdW": -0.02, "RPBE": 0.36, "range": "0.38 eV, 362% of their mean size (0.06 eV without RPBE)", "signs": "too near zero to tell"}, "rates": {"about": "By transition-state theory, at kT/h over the highest in free energy of the top and the two sides, with no tunnelling, diffusion or count of equivalent paths. Where two fragments meet, a constant is per site, and is to be multiplied by both coverages. The adsorbate's atoms vibrate harmonically on a rigid slab, with imaginary modes and those under 50 cm⁻¹ raised to that, which understates the entropy of what is loosely bound. They leave out the layer's own vibrations and the entropy of its arrangements.", "°C": [200, 300, 400], "forward": {"rev-vdW-DF2_zero_point_change_to_the_top_eV": -0.18, "rev-vdW-DF2_prefactor_over_the_top_at_300_°C_per_s": "6.2e+11", "log10_rate_constant_per_s": {"rev-vdW-DF2": [5.2, 6.4, 7.2], "r²SCAN+rVV10": [5.0, 6.2, 7.1], "optB88-vdW": [4.2, 5.5, 6.5], "RPBE": [1.6, 3.4, 4.7], "range": [3.6, 3.0, 2.5], "range_without_RPBE": [1.0, 0.9, 0.7]}}, "backward": {"rev-vdW-DF2_zero_point_change_to_the_top_eV": -0.04, "rev-vdW-DF2_prefactor_over_the_top_at_300_°C_per_s": "1.9e+13", "log10_rate_constant_per_s": {"rev-vdW-DF2": [7.9, 8.9, 9.6], "r²SCAN+rVV10": [7.3, 8.4, 9.2], "optB88-vdW": [7.8, 8.8, 9.5], "RPBE": [8.9, 9.7, 10.3], "range": [1.6, 1.3, 1.1], "range_without_RPBE": [0.6, 0.5, 0.4]}}, "from_the_gas": {"about": "Of an ideal gas that is trapped at every collision, and then either leaves or takes this step, on 15 sites a nm². It assumes a free way to where the path begins, which may be a ready hole in the layer, so the real chance may be orders of magnitude lower.", "collisions_per_site_and_s_at_10_Pa": [12000.0, 11000.0, 10000.0], "log10_chance_per_collision_if_the_way_in_is_free": {"rev-vdW-DF2": [-3.3, -3.5, -3.6], "r²SCAN+rVV10": [-1.3, -1.8, -2.1], "optB88-vdW": [-3.0, -3.2, -3.4], "RPBE": [-15.8, -13.8, -12.4], "range": [14.5, 12.0, 10.3], "range_without_RPBE": [2.0, 1.7, 1.5]}}}, "in_rev-vdW-DF2": {"apart": {"CH3CH2OH*": "O to 1 Rh", "CH3CHOH*": "C to 1 Rh; O to 1 Rh", "H*": "H to 3 Rh"}, "along_the_path": {"before": {"eV_against_the_top_on_the_structures_mesh": -0.68, "parting_C5–H7_Å": 1.11, "bonded": "O to 1 Rh"}, "top": {"eV_against_the_top_on_the_structures_mesh": 0.0, "parting_C5–H7_Å": 1.58, "bonded": "C to 1 Rh; H to 1 Rh; O to 1 Rh"}, "after": {"eV_against_the_top_on_the_structures_mesh": -0.46, "parting_C5–H7_Å": 2.39, "bonded": "C to 1 Rh; H to 3 Rh; O to 1 Rh"}}, "at_the_top": {"bonds_to_the_slab_Å": {"C5–Rh(s)": [2.29], "H7–Rh(s)": [1.64], "O8–Rh(s)": [2.22]}, "own_bonds_Å": {"C1–H2": 1.1, "C1–H3": 1.1, "C1–H4": 1.1, "C1–C5": 1.51, "C5–H6": 1.1, "C5–O8": 1.42, "O8–H9": 1.01}, "bader_charge_e": 0.11, "bader_charges_e": {"C1": 0.03, "H2": 0.03, "H3": 0.03, "H4": 0.04, "C5": 0.37, "H6": 0.09, "H7": -0.0, "O8": -1.05, "H9": 0.58}, "work_function_eV": {"the_layer_alone": 5.45, "with_it": 5.09}, "wavenumbers_cm-1": "860i 103 117 188 219 244 250 363 472 513 778 826 927 1013 1059 1107 1232 1309 1354 1423 1432 1800 2937 2991 3008 3034 3046", "to_the_nearest_spectators_Å": ["H9–Cl(l) 2.07", "H6–Cl(l) 2.70", "H2–Cl(l) 2.78"], "structure_Å": "C1 0.00 0.00 3.45; H2 1.06 -0.27 3.42; H3 -0.19 0.58 4.37; H4 -0.60 -0.92 3.48; C5 -0.42 0.83 2.26; H6 -1.49 1.07 2.29; H7 0.30 -0.17 1.28; O8 0.28 2.06 2.14; H9 1.23 2.01 2.45; Rh(s) -0.76 0.19 0.08; Rh(s) 0.57 2.49 -0.02; Cl(l) 3.19 2.68 2.36; Cl(l) -4.17 1.25 1.99; Cl(l) 3.31 -0.73 1.85"}}, "doubts": ["The barrier to getting through the layer from the gas has no estimate here, and may be what limits this step."], "run_times": ["a search for a fragment's layers with the learned potential PET-MAD (80 atoms): 1,320 s on 16 vCPUs (AMD EPYC).", "anneals by molecular dynamics, and relaxations with a learned potential, and not DFT (70 atoms): 82 s on one shared H100.", "relaxations with a learned potential, and not DFT (70 atoms): 1 s on one shared H100.", "rev-vdW-DF2 relaxation of a slab in our DFT code, 4 runs (70 atoms): 43 to 54 s each on 16 vCPUs (AMD EPYC).", "rev-vdW-DF2 single point on a slab in our DFT code, with a search for lower electronic states, 4 runs (70 to 79 atoms): 23 to 313 s each on 16 vCPUs (AMD EPYC).", "a search for a fragment's poses with the learned potential PET-MAD (73 atoms): 533 s on 16 vCPUs (AMD EPYC).", "a search for a step's saddles with the learned potential PET-MAD, 2 runs (73 to 79 atoms): 843 to 1,298 s each on 16 vCPUs (AMD EPYC).", "a search for a fragment's poses among spectators with the learned potential PET-MAD (79 atoms): 342 s on 16 vCPUs (Intel Xeon).", "rev-vdW-DF2 search for a saddle and its ends in our DFT code, with the learned potential PET-MAD choosing the steps (79 atoms): 768 s on 16 vCPUs (AMD EPYC).", "r²SCAN+rVV10 single point on a slab in our DFT code, with a search for lower electronic states, 2 runs (70 to 79 atoms): 138 to 235 s each on 16 vCPUs (AMD EPYC).", "optB88-vdW single point on a slab in our DFT code, with a search for lower electronic states, 2 runs (70 to 79 atoms): 42 to 73 s each on 16 vCPUs (AMD EPYC).", "RPBE single point on a slab in our DFT code, with a search for lower electronic states, 2 runs (70 to 79 atoms): 34 to 55 s each on 16 vCPUs (AMD EPYC).", "rev-vdW-DF2 force constants of an adsorbate by finite differences in our DFT code, 2 runs (79 atoms): 530 to 2,028 s each on 16 vCPUs (AMD EPYC, Intel Xeon)."]}